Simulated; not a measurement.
{"formula": "Gd2Ag2TeSe3", "space_group": "Cm", "property": "refractive index and optical absorption", "method": {"name": "r²SCAN+rVV10 by independent particles, moved to HSE06's gap, without excitons, local fields, phonons or spin–orbit coupling", "program": "dft", "known_error": "We have no test on magnets, and in our tests on 54 other crystals with direct gaps over 1.2 eV, it missed the refractive index measured below the gap by 3% on average."}, "notes": ["In a magnet one shift for all transitions is crude, and those within an ion's own shell, which colour many such crystals, are missing. If p, d or f levels of Te form a band edge, spin–orbit coupling mixes them, which can brighten a weak or forbidden transition, though not one that parity forbids, and can shrink the spread between polarisations. r²SCAN+rVV10 misplaces the f levels of Gd, so the transitions from or to them are unreliable.", "The onsets share the error of HSE06's gap. In our tests on 80 compounds of Cu or Ag, HSE06 missed the measured gap by 0.35 eV on average, and was usually too narrow.", "The remaining notes are on the crystal's structure and ground state.", "Without spin–orbit coupling, a narrow gap in r²SCAN+rVV10 of a compound of Sb, Te, Hg or Tl can be too wide as well as too narrow.", "r²SCAN+rVV10 can choose the wrong magnetic order, or give one to a crystal that really has none."], "caution": "Some of these results are doubtful; see the notes after them.", "values": {"refractive_index_at_long_wavelengths": 2.89, "electronic_permittivity": 8.32, "refractive_index_at_589_nm": 3.42, "refractive_index_at_589_nm_by_polarisation": {"at 7° from b": 3.36, "at 27° from a": 3.42, "at 28° from c": 3.47}, "birefringence_at_long_wavelengths": 0.085, "birefringence_at_589_nm": 0.112, "abbe_number": null, "onset_of_direct_absorption_at_1_per_μm_eV": 2.05, "onset_above_band_gap_eV": 0.53, "onset_of_direct_absorption_at_10_per_μm_eV": 2.54, "direct_absorption_at_589_nm_per_μm": 1.6, "efficiency_of_an_ideal_solar_cell_0.5_μm_thick_by_direct_absorption_percent": 16.1}, "structure": {"cell": {"a": 9.959, "b": 9.513, "c": 4.376, "beta": 91.2}, "sites": [["Ag", "4b", 0, 0.2483, 0], ["Gd", "2a", 0.2581, 0, 0.2375], ["Gd", "2a", 0.7341, 0, 0.8128], ["Te", "2a", 0.9532, 0, 0.3214], ["Se", "2a", 0.5446, 0, 0.2918], ["Se", "4b", 0.2483, 0.2009, 0.7483]], "relaxed_in": "r²SCAN+rVV10", "starting_structure": "a calculated one from the Open Quantum Materials Database"}, "ground_state": {"method": "r²SCAN+rVV10", "program": "dft", "energy_above_hull_meV_per_atom": 74, "magnetic_order": "antiferromagnetic"}, "notes_on_the_results": {"notes": ["Every transition is moved up by 0.42 eV, which makes the least direct gap 1.52 eV, as in HSE06. That is also its band gap.", "The transition across r²SCAN+rVV10's least direct gap is weak: its Kane energy 2|p|²/m is 0.07 eV, as a mean over polarisations. The first transition at that point whose mean Kane energy is 1 eV or more lies 0.49 eV higher.", "Direct absorption that is under 1 per μm, but can still matter in a thick piece, begins at the least direct gap of 1.52 eV.", "Some polarisation reaches 1 per μm at 2.01 eV, and at 2.19 eV all of them do, a spread of 0.18 eV. The first polarisation lies at 15° from c and the last at 10° from b, 88° apart.", "Up to 9 eV, the mean ε₂, smoothed by 0.1 eV, has peaks of 8.9 at 3.1 eV, 10 at 4.2 eV and 7.2 at 6.7 eV.", "Light of 589 nm lies above the direct gap, so the index there is the real part of a complex one, which we haven't tested and which can change fast with the wavelength. The mean index rises by 0.6105 from 656 to 486 nm, for an Abbe number of 4.0, which doesn't count, since the crystal absorbs at or near those wavelengths.", "Sunlight (AM1.5G) offers 28.3 mA/cm² above the band gap of 1.52 eV, of which a film 500 nm thick on a mirror, with no reflection at its front, absorbs 14.5. With only the radiative loss of a perfect absorber with that gap, a film's efficiency would be 16.1%."]}, "run_times": {"this_property": ["HSE06 single point with band energies (16 atoms, 3×3×3 k-mesh, bands at 7 k-points, spin-polarised): 2.0 min on 16 vCPUs (Intel Xeon).", "PBEsol+U single point (16 atoms, 8 k-points, spin-polarised): 22 s on 4 vCPUs (Intel Xeon).", "HSE06 single point (16 atoms, 3×3×3 k-mesh, spin-polarised): 2.2 min on 16 vCPUs (Intel Xeon).", "r²SCAN+rVV10 single point with independent-particle optics (16 atoms, 96 k-points, 24-point k-mesh for the optics, 261 bands, k·p interpolation between the k-points, spin-polarised): 4.8 min on 16 vCPUs (Intel Xeon).", "r²SCAN+rVV10 single point with independent-particle optics (16 atoms, 96 k-points, 1 k-point for the optics, 73 empty bands, spin-polarised): 3.0 min on 16 vCPUs (Intel Xeon).", "Together these used 3.2 vCPU-hours."]}}